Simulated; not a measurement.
{"film": "amorphous In–Ga oxide (In:Ga = 1:5)", "defect": "one H in an oxygen vacancy", "method": "Plane-wave PAW DFT in VASP 6.6.1, with the potentials In_d, Ga_d_GW, Zn, O and H, at 450 eV, in a periodic amorphous cell of about 72 metal atoms, made self-consistent at the one k-point (¼, ¼, ¼). Each run begins with a rough one in PBEsol, which in a charged cell gives a BRMIX warning, as it starts from neutral atoms. Every run is a single point at a structure that r²SCAN relaxed in our DFT code, in a cell that a learned potential had quenched. A defect's structure is a minimum from a search about one site. It needn't be the lowest there, nor its charge the stable one. The cell has one defect for about 100 O, and a uniform background cancels any charge. Its O are matched to the perfect film's by the least movement, which also names any vacant site, and a distance from the defect is from the nearest of that site and its H. r²SCAN and LAK are meta-GGAs, and HSE06 is a screened hybrid. A hyperfine coupling, as ESR or ENDOR sees it, is between the cell's one unpaired electron and a nucleus, with the atoms at rest, scalar relativity and no spin–orbit coupling. It has an isotropic (Fermi contact) part and a dipolar one, and its principal values include both. The core's polarisation is included for O, and left out for the metals. The nuclear g-factors are 5.586 for ¹H, −0.758 for ¹⁷O, 1.231 for ¹¹⁵In, 1.344 for ⁶⁹Ga and 0.350 for ⁶⁷Zn, from PySCF's table. An atom's spin is that within its own sphere, so the atoms' spins add up to less than one, and H's small sphere holds only about 37% of a neutral H atom's. The spread is the share of the atoms over which the spin lies, by the participation ratio of their spins' sizes. The pattern's standard deviation is that in field of all the ESR lines together, resolved splittings included, from the couplings of all the cell's In, Ga and H, taken as those isotopes, over all directions, at a g of 2 and in a much greater field. It isn't one line's width, and where one nucleus gives most of it, ESR may see separate lines. In, Ga and Zn count as bonded to O within 2.65, 2.35 and 2.5 Å, and to H within 2.45, 2.2 and 2.25, and H to O within 1.3.", "film's_making": "The film is modelled by 8 cubic, periodic and stoichiometric cells of 180 atoms, with no surface and no hydrogen of their own. A learned potential cooled each from a melt, at 10 K/ps from 1,900 to 700 K, at no pressure. r²SCAN relaxed the cells to zero pressure, though a cube keeps a shear stress of about 1 GPa, and aged them: it put a vacancy (neutral, and +2) or a proton at each O, or a hydride beside each metal atom, relaxed, undid that and relaxed again, and kept any form that was over 0.04 eV lower with no O–O or metal–metal bond. A wider search can still find lower ones. A sputtered or ALD film isn't made so, and its structure may differ.", "known_errors": "Such a form is almost never the stable one, and many sites have none. Of about 2,100, 99% lay over the mean of the two neighbouring charges in HSE06, and a neutral H atom by 1.7 to 3.2 eV. In eight small radicals in r²SCAN, each element's largest principal values were on average within 3% of those of PySCF with all electrons. In another, whose spin lies in a p orbital of O, r²SCAN's isotropic part there was 50% too large, and HSE06's 4%. At a Zn with spin in its d shell, the core's term that is left out can exceed the isotropic coupling. In six defects' cells in r²SCAN, four k-points moved the largest isotropic coupling by at most 3%, though in three the gap closed, so a larger cell, which wasn't tried, might not hold the electron so. LAK's and HSE06's values are at r²SCAN's structure, and would differ at their own. No second code has repeated a film.", "lab_check": "Against the largest principal values at ten nuclei, of interstitial Zn in ZnSe, H in CaF₂, muonium in MgO and the radicals ZnH, GaO and InO, HSE06's median miss was 5%, with eight within 30%, which passes our bars of 15% and three quarters. r²SCAN's was 5%, and LAK's 6%. But the only Ga and In among them, in GaO and InO, were 46 and 68% too small in HSE06, 30 and 44% in r²SCAN, and 10 and 12% in LAK. We found no measured coupling of a vacancy, or in a film.", "series": "Hyperfine couplings: single H atoms in oxygen vacancies in amorphous In–Ga oxide (In:Ga = 1:5)", "cell": {"name": "cell 3, site 95, from a later search", "atoms_with_no_defect": "In12 Ga60 O108", "side_Å": 13.06, "film's_density_g/cm³": 5.5}, "charge": "0", "hydrogen_is": "H on metal", "metals_about_the_vacant_site_in_the_perfect_film": "Ga3", "atoms_within_4_Å_of_the_defect_or_described_below,_by_their_numbers_in_this_cell,_xyz_in_Å": "the vacant site: 0.03 -0.19 0.65; H 179: 0.00 0.00 0.00; Ga 39: -0.89 1.25 -0.12; O 104: 0.18 -1.24 1.96; Ga 22: -0.89 -1.78 0.36; O 172: 0.59 -2.18 -0.97; Ga 30: 1.92 -0.76 2.13; O 86: -2.40 -0.68 1.00; O 139: 1.79 0.31 -1.87; O 147: -0.02 2.45 -1.23; O 128: -2.38 0.93 -1.27; O 79: -1.34 2.31 1.37; O 124: -1.80 -2.16 -1.26; Ga 41: 2.35 -1.74 -1.10; O 173: 3.00 -1.30 0.65; O 114: 2.80 0.88 1.93; Ga 68: -0.44 -2.71 2.97; O 99: -1.18 -3.37 1.39; Ga 16: 0.84 1.07 -3.32; Ga 71: -0.35 -2.64 -2.51; Ga 54: 1.53 3.39 -0.81; Ga 31: -3.80 0.09 -0.30; O 120: 1.50 3.40 1.03; Ga 55: -3.49 -0.15 2.40; Ga 66: 1.97 -2.00 4.84; Ga 17: 4.41 -4.20 4.92", "electrons": "one more than O²⁻, OH⁻, H⁻ and H₂ need", "spin's_spread": {"r²SCAN": 0.032, "LAK": 0.033, "HSE06": 0.03}, "atom_with_the_most_spin_in_its_sphere": {"r²SCAN": "Ga 30", "LAK": "Ga 30", "HSE06": "Ga 30"}, "nuclei,_which_are_any_H_and_the_atoms_with_the_most_spin_or_contact_density": [{"nucleus": "¹H of atom 179", "neighbours_(and_how_many_O_each_metal_has)": "Ga at 1.54 Å (3 O), Ga at 2.02 Å (5 O); nearest O at 2.32 and 2.46 Å", "spin_in_s,_p_and_d": {"r²SCAN": "0.001 0.000 0.000", "LAK": "0.001 0.000 0.000", "HSE06": "0.001 0.000 0.000"}, "isotropic_coupling_MHz": {"r²SCAN": 4.8, "LAK": 4.3, "HSE06": 3.8}, "principal_values_MHz": {"r²SCAN": [3.4, 3.9, 7.1], "LAK": [2.9, 3.3, 6.7], "HSE06": [2.5, 2.9, 6.2]}}, {"nucleus": "⁶⁹Ga of atom 30", "neighbours": "O at 1.82, 1.87 and 1.91 Å; nearest metal Ga at 2.85 Å", "from_the_defect_Å": 2.47, "in_the_perfect_film": "O at 1.82, 1.84, 1.85 and 1.87 Å; nearest metal Ga at 2.88 Å", "moved_from_there_Å": 0.7, "spin_in_s,_p_and_d": {"r²SCAN": "0.121 0.114 0.014", "LAK": "0.122 0.112 0.012", "HSE06": "0.124 0.116 0.016"}, "isotropic_coupling_MHz": {"r²SCAN": 2367, "LAK": 2413, "HSE06": 2398}, "principal_values_MHz": {"r²SCAN": [2291, 2298, 2513], "LAK": [2333, 2338, 2566], "HSE06": [2321, 2326, 2549]}}, {"nucleus": "¹⁷O of atom 104", "neighbours_(and_how_many_O_each_metal_has)": "Ga at 1.82 Å (3 O), Ga at 1.88 Å (4 O), Ga at 2.00 Å (5 O)", "from_the_defect_Å": 1.69, "in_the_perfect_film": "Ga at 1.82 Å (4 O), Ga at 1.90 Å (4 O), Ga at 1.96 Å (5 O)", "moved_from_there_Å": 1.45, "spin_in_s,_p_and_d": {"r²SCAN": "0.008 0.079 0.000", "LAK": "0.008 0.083 0.000", "HSE06": "0.008 0.075 0.000"}, "isotropic_coupling_MHz": {"r²SCAN": -72, "LAK": -76, "HSE06": -71}, "principal_values_MHz": {"r²SCAN": [-55, -56, -105], "LAK": [-60, -61, -107], "HSE06": [-55, -56, -103]}}, {"nucleus": "⁶⁹Ga of atom 66", "neighbours": "O at 1.82, 1.85, 1.91 and 2.04 Å; nearest metal Ga at 2.98 Å", "from_the_defect_Å": 4.96, "in_the_perfect_film": "O at 1.84, 1.87, 1.96, 1.98 and 2.05 Å; nearest metal Ga at 2.76 Å", "moved_from_there_Å": 0.14, "spin_in_s,_p_and_d": {"r²SCAN": "0.013 0.026 0.013", "LAK": "0.011 0.024 0.013", "HSE06": "0.014 0.028 0.013"}, "isotropic_coupling_MHz": {"r²SCAN": 243, "LAK": 210, "HSE06": 246}, "principal_values_MHz": {"r²SCAN": [220, 222, 288], "LAK": [185, 187, 258], "HSE06": [222, 224, 292]}}, {"nucleus": "¹⁷O of atom 114", "neighbours_(and_how_many_O_each_metal_has)": "Ga at 1.83 Å (4 O), Ga at 1.87 Å (3 O), Ga at 1.95 Å (5 O)", "from_the_defect_Å": 3.24, "in_the_perfect_film": "Ga at 1.83 Å (4 O), Ga at 1.85 Å (4 O), Ga at 1.95 Å (5 O)", "moved_from_there_Å": 0.13, "spin_in_s,_p_and_d": {"r²SCAN": "0.006 0.042 0.000", "LAK": "0.006 0.046 0.000", "HSE06": "0.006 0.040 0.000"}, "isotropic_coupling_MHz": {"r²SCAN": -57.7, "LAK": -58.5, "HSE06": -56.3}, "principal_values_MHz": {"r²SCAN": [-48.6, -49.0, -75.6], "LAK": [-49.4, -49.7, -76.4], "HSE06": [-47.5, -47.8, -73.7]}}, {"nucleus": "⁶⁹Ga of atom 22", "neighbours": "O at 1.90, 1.91, 1.97, 2.00 and 2.03 Å; H at 2.02 Å; nearest metal Ga at 2.81 Å", "from_the_defect_Å": 1.86, "in_the_perfect_film": "O at 1.85, 1.85, 1.92, 2.02 and 2.04 Å; nearest metal Ga at 3.03 Å", "moved_from_there_Å": 0.16, "spin_in_s,_p_and_d": {"r²SCAN": "0.004 0.004 0.002", "LAK": "0.004 0.004 0.002", "HSE06": "0.004 0.004 0.002"}, "isotropic_coupling_MHz": {"r²SCAN": 87.4, "LAK": 80.2, "HSE06": 77.1}, "principal_values_MHz": {"r²SCAN": [83.5, 83.7, 95.0], "LAK": [76.0, 76.2, 88.4], "HSE06": [73.3, 73.5, 84.4]}}, {"nucleus": "⁶⁹Ga of atom 17", "neighbours": "O at 1.78, 1.83, 1.87 and 1.88 Å; nearest metal Ga at 2.98 Å", "from_the_defect_Å": 7.32, "in_the_perfect_film": "O at 1.78, 1.84, 1.87 and 1.87 Å; nearest metal Ga at 3.00 Å", "moved_from_there_Å": 0.1, "spin_in_s,_p_and_d": {"r²SCAN": "0.003 0.004 0.001", "LAK": "0.003 0.004 0.001", "HSE06": "0.003 0.004 0.001"}, "isotropic_coupling_MHz": {"r²SCAN": 57.5, "LAK": 54.8, "HSE06": 50.4}, "principal_values_MHz": {"r²SCAN": [54.2, 54.4, 63.8], "LAK": [51.4, 51.6, 61.5], "HSE06": [47.4, 47.6, 56.3]}}], "ESR_pattern's_standard_deviation_mT": {"whole": {"r²SCAN": 95.4, "LAK": 97.0, "HSE06": 96.6}, "without_the_nucleus_that_adds_most": {"r²SCAN": 11.9, "LAK": 10.3, "HSE06": 11.5}}, "run_times": ["r²SCAN single point with spin, and hyperfine couplings, in VASP (180 atoms): 1,591 s on 16 vCPUs (Intel Xeon).", "LAK single point with spin, and hyperfine couplings, in VASP (180 atoms): 2,108 s on 16 vCPUs (AMD EPYC).", "HSE06 single point with spin, and hyperfine couplings, in VASP (180 atoms): 4,549 s on 32 vCPUs (AMD EPYC)."]}